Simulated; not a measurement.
{"formula": "LaNiO2", "space_group": "P4/mmm", "property": "Bader charges", "method": {"name": "r²SCAN+U (U = 2.4 eV on Ni), with Bader's analysis of the density", "program": "our DFT code", "known_error": "In our tests on over 100 crystals, our DFT code's and VASP's mean charges of an element differed by 0.01 e in the median, and by about 0.3 e at most, in perchlorates, where our DFT code's match a calculation with all the electrons."}, "notes": ["A Bader charge is not an oxidation state: in a salt it's usually smaller, and in an alloy it also counts how the atoms share the space.", "Our own script averages the atoms' charges, and gives any maximum of the density on a bond between two like atoms of a non-metal or metalloid to those atoms.", "Electrons between the atoms, as in an electride, count as an atom's unless the density has a maximum there.", "The remaining notes are on the crystal's structure and ground state.", "r²SCAN+U can choose the wrong magnetic order, or give one to a crystal that really has none."], "caution": "The crystal's structure or ground state is in some doubt; see the notes after the results.", "structure": {"cell": {"a": 3.984, "c": 3.339}, "sites": [["La", "1a", 0, 0, 0], ["Ni", "1d", 0.5, 0.5, 0.5], ["O", "2e", 0, 0.5, 0.5]], "relaxed_in": "r²SCAN+U (U = 2.4 eV on Ni)", "starting_structure": "a calculated one from the Materials Project"}, "values": {"mean_charges_e": {"La": 2.04, "Ni": 0.65, "O": -1.35}, "mean_basin_volumes_Å3": {"La": 17.6, "Ni": 12.5, "O": 11.4}}, "ground_state": {"method": "r²SCAN+U", "program": "our DFT code", "energy_above_hull_meV_per_atom": 230, "magnetic_order": "antiferromagnetic"}, "notes_on_the_results": {"notes": ["The remaining notes are on the crystal's structure and ground state.", "The lowest calculated mixture of competing phases rests on the fitted energy of Ni, with which that metal's compounds are usually off by 0.1 eV for each of its atoms, and seldom by over 0.3. Alloys and other metal-rich compounds of Ni are left out in r²SCAN+U, and one of them might lower the mixture.", "The crystal comes out as a metal with its U, which suits insulators: a U favours moments, and an order of charges or orbitals that would open a gap can be missed."]}, "run_times": {"this_property": ["Our DFT code, r²SCAN+U single point with Bader charges (8 atoms, 882 k-points, spin-polarised): 65 s on 4 vCPUs (Intel Xeon)."]}}